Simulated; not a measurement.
{"formula": "CaTi2O4", "space_group": "Cmcm", "property": "lattice thermal conductivity", "of": {"temperature_K": 300}, "method": {"name": "the phonons' Boltzmann equation with three-phonon, four-phonon and isotope scattering but none by spins, and wave-like tunnelling between branches, on forces from r²SCAN+U", "program": "The DFT code, phono3py 4.13 and FourPhonon 1.3, with our own scripts for the force constants", "known_error": "In our test of r²SCAN near 300 K on 44 crystals that are bonded in three dimensions, it lay typically 13% above single crystals' measured values and 50% above polycrystals', and one in ten was off by a factor of 2. None of those was a metal or a magnet, or held hydrogen."}, "notes": ["The crystal is taken as perfectly ordered, and any mixing of its elements on one kind of site, as in a solid solution, would usually lower the conductivity, and greatly if their masses differ widely.", "The conductivity is a mean over directions, for the perfect lattice as it is at 0 K, whether or not that survives to this temperature.", "The force constants were fitted to the forces in 50 randomly displaced supercells, with Born charges found by perturbation theory with PBEsol+U, on the crystal as relaxed in that.", "The strongest bonds set the cubic forces' share, which says little of a loosely held atom.", "The carriers' medians are weighted by the heat that each mode carries, and that of the free path needn't be the product of the other two. These medians follow whichever modes still carry the heat, so more scattering can raise them.", "Branches are counted from the lowest at each wavevector.", "The phonons' mesh has 650 wavevectors, and a listed mode's share of the heat is that of all its equivalent wavevectors together. The modes nearest Γ also stand for the longer waves that the mesh misses, so their shares, and those of the lowest frequencies, depend on the mesh.", "Tunnelling between branches is in the conductivity, and is left out of the shares of the heat and of the medians. Tunnelling isn't calculated again for any figure in grains, with one isotope or without four-phonon scattering.", "The grains' walls are taken to scatter every phonon.", "The heat capacity and the diffusivity too are the vibrations' alone.", "Wavevectors q are in the reciprocal axes of the conventional cell.", "The remaining notes are on the crystal's structure and ground state.", "r²SCAN+U can choose the wrong magnetic order, or give one to a crystal that really has none.", "A U can give moments to a compound with one d electron that really has none, as it does the metal SrVO₃, and VO₂, whose ions really pair."], "caution": "The crystal's structure or ground state is in some doubt; see the notes after the results.", "structure": {"cell": {"a": 3.094, "b": 10.024, "c": 9.987}, "sites": [["Ca", "4c", 0, 0.1142, 0.25], ["Ti", "8f", 0, 0.368, 0.0678], ["O", "4a", 0, 0, 0], ["O", "4c", 0, 0.4408, 0.25], ["O", "8f", 0, 0.2722, 0.6072]], "relaxed_in": "r²SCAN+U (U = 1.4 eV on Ti)", "starting_structure": "a measured one from the Crystallography Open Database"}, "values": {"conductivity_W_per_m_K": 12, "conductivity_by_axis_W_per_m_K": {"a": 14, "b": 11, "c": 11}, "isotopically_pure_conductivity_W_per_m_K": 12, "conductivity_in_100_nm_grains_W_per_m_K": 8.3, "lattice_thermal_diffusivity_mm2_per_s": 4.2, "isochoric_heat_capacity_MJ_per_m3_K": 2.91, "heat_carriers": {"median_free_path_nm": 35, "median_speed_km_per_s": 4.2, "median_lifetime_ps": 6.8, "percent_of_heat_capacity_that_carries_half_the_heat": 1.1}, "frequency_below_which_heat_is_carried_cm-1": {"50%": 104, "90%": 280}, "percent_of_heat_by_frequency_cm-1": {"0 to 50": 12, "50 to 100": 35, "100 to 150": 22, "150 to 200": 8, "200 to 250": 9, "250 to 300": 6, "300 to 350": 3, "over 350": 5}, "percent_of_heat_by_branch": {"1": 26, "2": 16, "3": 21, "4": 5, "5": 6, "6": 2, "7 to 42": 25}, "modes_that_carry_the_most_heat": [{"branch": 3, "at": "q = (0, 1/5, 0)", "equivalent_wavevectors": 2, "frequency_cm-1": 53, "speed_km_per_s": 7.9, "lifetime_ps": 42, "percent_of_heat": 3.0}, {"branch": 3, "at": "q = (0, 0, 1/5)", "equivalent_wavevectors": 2, "frequency_cm-1": 57, "speed_km_per_s": 8.4, "lifetime_ps": 33, "percent_of_heat": 2.8}, {"branch": 3, "at": "q = (0, 1/5, 1/5)", "equivalent_wavevectors": 4, "frequency_cm-1": 78, "speed_km_per_s": 8.0, "lifetime_ps": 20, "percent_of_heat": 2.7}, {"branch": 1, "at": "q = (1/13, 1/5, 0)", "equivalent_wavevectors": 4, "frequency_cm-1": 44, "speed_km_per_s": 4.2, "lifetime_ps": 62, "percent_of_heat": 2.6}, {"branch": 1, "at": "q = (1/13, 1/5, 1/5)", "equivalent_wavevectors": 8, "frequency_cm-1": 53, "speed_km_per_s": 4.3, "lifetime_ps": 30, "percent_of_heat": 2.3}, {"branch": 3, "at": "q = (1/13, 0, 0)", "equivalent_wavevectors": 2, "frequency_cm-1": 65, "speed_km_per_s": 7.8, "lifetime_ps": 23, "percent_of_heat": 2.1}, {"branch": 3, "at": "q = (1/13, 0, 1/5)", "equivalent_wavevectors": 4, "frequency_cm-1": 84, "speed_km_per_s": 7.7, "lifetime_ps": 14, "percent_of_heat": 2.0}, {"branch": 1, "at": "q = (0, 1/5, 0)", "equivalent_wavevectors": 2, "frequency_cm-1": 32, "speed_km_per_s": 4.7, "lifetime_ps": 62, "percent_of_heat": 1.6}], "heat_capacity_weighted_anharmonic_linewidth_percent_of_frequency": 1.3, "cubic_forces_at_classical_thermal_displacements_percent_of_harmonic": 15, "four_phonon_percent_of_heat_carrying_phonons_scattering": 8, "tunnelling_percent_of_conductivity": 4}, "ground_state": {"method": "r²SCAN+U", "program": "dft", "energy_above_hull_meV_per_atom": 0, "magnetic_order": "antiferromagnetic"}, "notes_on_the_results": {"notes": ["The forces are those of its antiferromagnetic order at 0 K. Its spins or orbitals then have less symmetry than the crystal, so the fit averages the force constants over their domains, and misses the harmonic forces by 0.2%. Heat that the spins carry is left out, and so is their scattering of phonons. In our test at 300 K, MnF₂, MnO and MnTe, and NiO and Fe₂O₃ with a U, came out at 0.7 to 1.4 times their measured conductivities, but Cr₂O₃ at 3.4 times.", "The conductivity would be 10% higher without four-phonon scattering, and 1% lower in the relaxation-time approximation.", "Our own correction for the longest sound waves, which phono3py's mesh samples poorly, gives 12% of the conductivity.", "A separate calculation of its harmonic spectrum, by frozen waves, found no imaginary mode at its own wavevectors.", "The remaining notes are on the crystal's structure and ground state.", "Only estimates put some other structures of this formula higher, so one may still be lower. They rest on stored DFT results in the DFT code's r²SCAN+U+rVV10, shifted by a fit to the scale of the DFT code's r²SCAN+U. Only the shift depends on structures that a learned potential relaxed.", "The lowest calculated mixture of competing phases rests on the fitted energy of Ti, with which that metal's compounds are usually off by 0.1 eV for each of its atoms, and seldom by over 0.3. Alloys and other metal-rich compounds of Ti are left out in r²SCAN+U, and one of them might lower the mixture."]}, "run_times": {"this_property": ["Drawing of randomly displaced supercells: 3 s on 4 vCPUs (AMD EPYC).", "r²SCAN+U single point, 54 runs (spin-polarised): from 1.9 min (84 atoms, 2×2×2 k-mesh) to 42 min (140 atoms, 2×2×2 k-mesh) on 16 vCPUs, summing to 9.1 h.", "PBEsol+U single point, 2 runs (28 atoms, 40 k-points, spin-polarised): 53 to 62 s each on 4 vCPUs (Intel Xeon).", "PBEsol+U single point (28 atoms, 126 k-points, spin-polarised): 27 s on 16 vCPUs (Intel Xeon).", "PBEsol+U search for the lowest filling of the orbitals (28 atoms, 12 k-points, spin-polarised, light settings): 3.4 min on 4 vCPUs (Intel Xeon).", "PBEsol+U relaxation (28 atoms, 40 k-points, spin-polarised, 6 steps): 33 s on 16 vCPUs (AMD EPYC).", "PBEsol+U single point with band energies, 2 runs (28 atoms, 126 k-points, spin-polarised): 38 s (bands at 20 k-points) and 56 s (bands at 95 k-points) on 16 vCPUs (Intel Xeon).", "PBEsol+U DFPT permittivity and Born charges with their ground state (28 atoms, 48 k-points, 64-point k-mesh for the field's response in a reduced basis, spin-polarised): 5.3 min on 16 vCPUs (AMD EPYC).", "phono3py and FourPhonon, phonon Boltzmann transport with three-phonon scattering and randomly sampled four-phonon processes, after a fit of force constants to given forces (14 atoms, 650 three-phonon q-points): 4.0 min on 16 vCPUs (Intel Xeon).", "Together these used 149 vCPU-hours."]}}